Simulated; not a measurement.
{"formula": "K2ReO4", "space_group": "C2/m", "property": "Bader charges", "method": {"name": "r²SCAN, with Bader's analysis of the density", "program": "our DFT code", "known_error": "In our tests on over 100 crystals, our DFT code's and VASP's mean charges of an element differed by 0.01 e in the median, and by about 0.3 e at most, in perchlorates, where our DFT code's match a calculation with all the electrons."}, "notes": ["A Bader charge is not an oxidation state: in a salt it's usually smaller, and in an alloy it also counts how the atoms share the space.", "Our own script averages the atoms' charges, and gives any maximum of the density on a bond between two like atoms of a non-metal or metalloid to those atoms.", "The values leave out spin–orbit coupling.", "The remaining notes are on the crystal's structure and ground state.", "r²SCAN can choose the wrong magnetic order, or give one to a crystal that really has none."], "caution": "The crystal's structure or ground state is in some doubt; see the notes after the results.", "values": {"mean_charges_e": {"K": 0.87, "Re": 2.57, "O": -1.08}, "mean_basin_volumes_Å3": {"K": 19.7, "Re": 14.5, "O": 18.3}}, "structure": {"cell": {"a": 12.606, "b": 6.147, "c": 7.409, "beta": 117.34}, "sites": [["K", "4i", 0.0115, 0, 0.235], ["K", "4i", 0.3448, 0, 0.2523], ["Re", "4i", 0.3226, 0, 0.769], ["O", "4i", 0.1632, 0, 0.6391], ["O", "4i", 0.4209, 0, 0.6566], ["O", "8j", 0.1464, 0.2474, 0.1002]], "relaxed_in": "r²SCAN", "starting_structure": "a calculated one, made by putting other elements into a structure from the Materials Project or the Crystallography Open Database and relaxing it with the learned potential PET-OMat"}, "ground_state": {"method": "r²SCAN", "program": "our DFT code", "energy_above_hull_meV_per_atom": 33, "magnetic_order": "antiferromagnetic"}, "notes_on_the_results": {"notes": ["The remaining notes are on the crystal's structure and ground state.", "Where a spin is spread over several atoms, as here, the gap in r²SCAN was typically about half of HSE06's in our tests."]}, "run_times": {"this_property": ["Our DFT code, r²SCAN single point with Bader charges (28 atoms, 90 k-points, spin-polarised): 70 s on 16 vCPUs (Intel Xeon)."]}}